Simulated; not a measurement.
{"formula": "Cu2ZnGeS4", "space_group": "I-4", "property": "Raman spectrum", "method": {"name": "harmonic modes at Γ, from force constants, Born charges and Raman tensors by perturbation theory in r²SCAN, with Placzek's formula for a powder's areas at 532 nm and 300 K, off resonance", "program": "The DFT code, with our own scripts for the modes, their symmetries and their areas", "known_error": "In our tests on 40 insulators, half of 110 measured Raman lines were met within 1.4%, and nine in ten within 7%; the line of largest area was the one that is measured strongest in 8 of 10 crystals (whose spectra we took from memory), and no efficiency was set against a measured one."}, "notes": ["Strongest means of largest area. Widths aren't calculated, and a narrow line may stand taller.", "Only a few kinds of bond are examined in naming a mode's motion, so it may also stretch others.", "The remaining notes are on the crystal's structure and ground state.", "r²SCAN puts Cu's and Ag's filled d levels too high, so such a compound's gap is typically 0.6 to 1.1 eV too narrow, and can close."], "caution": "Some of these results are doubtful; see the notes after them.", "structure": {"cell": {"a": 5.308, "c": 10.526}, "sites": [["Cu", "2a", 0, 0, 0], ["Cu", "2c", 0, 0.5, 0.25], ["Zn", "2b", 0, 0, 0.5], ["Ge", "2d", 0, 0.5, 0.75], ["S", "8g", 0.2423, 0.2501, 0.8729]], "relaxed_in": "r²SCAN", "starting_structure": "a calculated one from the Materials Cloud three-dimensional crystals database, as copied in the data set Massive Atomic Diversity"}, "values": {"lines_allowed_by_symmetry": 15, "strongest_line_cm-1": 341, "strongest_line_percent_of_area": 42, "strongest_line_efficiency_1e-9_per_cm_per_sr": 16000, "total_efficiency_1e-9_per_cm_per_sr": 38000, "lines": [{"frequency_cm-1": 81, "symmetry": "E", "area_percent_of_strongest": "<1", "kinetic_energy_and_motion": "Cu 71%, S 15%"}, {"frequency_cm-1": 99, "symmetry": "B", "area_percent_of_strongest": 1, "kinetic_energy_and_motion": "Cu 47%, Zn 39%"}, {"frequency_cm-1": 106, "symmetry": "B", "area_percent_of_strongest": 2, "kinetic_energy_and_motion": "Cu 76%, Ge 17%"}, {"frequency_cm-1": 117, "symmetry": "E", "area_percent_of_strongest": 3, "kinetic_energy_and_motion": "Zn 35%, Cu 31%, Ge 22%"}, {"frequency_cm-1": 165, "symmetry": "E", "area_percent_of_strongest": 4, "kinetic_energy_and_motion": "Cu 49%, Ge 22%, Zn 18%"}, {"frequency_cm-1": 189, "symmetry": "B", "area_percent_of_strongest": 3, "kinetic_energy_and_motion": "Zn 33%, Ge 28%, Cu 27%"}, {"frequency_cm-1": 254, "symmetry": "B", "area_percent_of_strongest": 22, "kinetic_energy_and_motion": "S 76%; stretches Cu–S"}, {"frequency_cm-1": 267, "symmetry": "E", "area_percent_of_strongest": 24, "kinetic_energy_and_motion": "S 78%; stretches Cu–S"}, {"frequency_cm-1": 297, "symmetry": "A", "area_percent_of_strongest": "<1", "kinetic_energy_and_motion": "S 100%; stretches Cu–S"}, {"frequency_cm-1": 300, "symmetry": "E", "area_percent_of_strongest": 5, "kinetic_energy_and_motion": "S 77%, Zn 17%"}, {"frequency_cm-1": 300, "symmetry": "A", "area_percent_of_strongest": 60, "kinetic_energy_and_motion": "S 100%; stretches Cu–S"}, {"frequency_cm-1": 339, "symmetry": "B", "area_percent_of_strongest": 2, "kinetic_energy_and_motion": "S 88%"}, {"frequency_cm-1": 341, "symmetry": "A", "area_percent_of_strongest": 100, "kinetic_energy_and_motion": "S 100%; stretches Ge–S"}, {"frequency_cm-1": 358, "symmetry": "E", "area_percent_of_strongest": 8, "kinetic_energy_and_motion": "S 73%, Ge 27%; stretches Ge–S"}, {"frequency_cm-1": 367, "symmetry": "B", "area_percent_of_strongest": 4, "kinetic_energy_and_motion": "S 74%, Ge 26%; stretches Ge–S"}], "optical_modes_by_where_symmetry_allows_them": {"Raman": "3A", "Raman and infrared": "6B + 6E"}, "mean_electronic_permittivity": 8.2}, "measured": ["Measured on Cu2ZnGeS4 (phase not stated): electronic permittivity 6.3 (Sellmeier extrapolation to infinite wavelength, spectroscopic ellipsometry)."], "ground_state": {"method": "r²SCAN", "program": "dft", "energy_above_hull_meV_per_atom": 0, "magnetic_order": "none"}, "notes_on_the_results": {"notes": ["In the vibration at 341 cm⁻¹, with the largest move of an atom taken as 0.1 Å, the first-order changes of length include +0.09 Å for Ge–S (2.26 Å long), −0.04 to +0.01 Å for Cu–S (2.28 to 2.30 Å long, and changing most at 2.28) and −0.06 Å for Zn–S (2.33 Å long).", "With a least direct gap of only 1.02 eV in r²SCAN, the Raman strengths are rough, and in our test a gap of 1.2 eV gave ZnO the wrong strongest line. They grow fast as a gap narrows, so any error in the gap shows in them, and a laser of 2.33 eV that is near the real gap, or above it, gives other strengths, by resonance.", "Polar modes are given at their transverse frequencies, with only the Raman area that is scattered within about 15 cm⁻¹ of those. Their longitudinal and oblique waves scatter at other frequencies, up to 387 cm⁻¹, and are left out of the lines, the total and the shares.", "A separate calculation of its harmonic spectrum, by frozen waves, found no imaginary mode at its own wavevectors."]}, "run_times": {"this_property": ["r²SCAN DFPT Γ-point phonons, permittivity and Born charges with their ground state (8 atoms, 144 k-points, 9×9×9 k-mesh for the density and further k-points of its own for the field's response): 57 s on 16 vCPUs (AMD EPYC).", "r²SCAN DFPT Raman tensors and χ⁽²⁾ with their ground state (8 atoms, 5×5×5 k-mesh, 9×9×9 k-mesh for the density and further k-points of its own for the field's response): 6.4 min on 16 vCPUs (AMD EPYC).", "Together these used 2.0 vCPU-hours."]}}